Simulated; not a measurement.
{"formula": "Li2MgCoCl6", "space_group": "R3", "property": "magnetic ground state among collinear orders", "method": {"name": "r²SCAN+U (U = 2.3 eV on Co)", "program": "dft", "known_error": "On oxides and halides with a U in our tests, it told rightly whether a magnet has a net moment or is an antiferromagnet in 158 of 184, missed measured ordered moments by 0.3 μB on average, and gave an order to 10 of 11 that really have none. Its competing phases and elements may have used any of our builds. Put on one zero, their energies agreed within 0.13 meV per atom in nine of ten, but about one magnetic run in fifty ended in another state."}, "notes": ["The moments are spins alone, and a site's is that within a sphere whose radius is about 0.4 of its atom's shortest bond.", "A label such as Cl1 counts that element's sites, in the structure's order.", "In our tests on five chlorides and bromides, the gap in r²SCAN with a U was up to 1.5 eV too narrow."], "caution": "Some of these results are doubtful; see the notes after them.", "values": {"magnetic_order": "antiferromagnetic", "kind_of_order_is_decided_in_this_method": false, "net_moment_μB_per_formula_unit": 0.0, "site_moments_μB": {"Co": [2.69, -2.69], "Cl1": [0.03, -0.03]}, "list_of_orders": [{"order": "the ground state's order (spins opposed in none of the Co–Co pairs at 6.28 Å and all at 6.75 Å)", "energy_meV_per_magnetic_atom": -0.4}, {"order": "spins opposed in 2/3 of the Co–Co pairs at 6.28 Å and 2/3 at 6.75 Å", "energy_meV_per_magnetic_atom": -0.2}, {"order": "spins opposed in 2/3 of the Co–Co pairs at 6.28 Å and 1/3 at 6.75 Å", "energy_meV_per_magnetic_atom": -0.1}, {"order": "parallel spins", "energy_meV_per_magnetic_atom": 0}]}, "structure": {"cell": {"a": 6.279, "c": 17.099}, "sites": [["Li", "3a", 0, 0, 0], ["Li", "3a", 0, 0, 0.5002], ["Mg", "3a", 0, 0, 0.1941], ["Co", "3a", 0, 0, 0.6942], ["Cl", "9b", 0.0235, 0.3436, 0.7673], ["Cl", "9b", 0.0262, 0.6766, 0.2691]], "relaxed_in": "r²SCAN+U (U = 2.3 eV on Co)", "starting_structure": "a calculated one from the Alexandria database"}, "ground_state": {"method": "r²SCAN+U", "program": "dft", "energy_above_hull_meV_per_atom": 35}, "notes_on_the_results": {"notes": ["By their coarse meshes of k-points, the list's energies can be several meV off.", "The lowest orders that were compared lie within 1 meV per magnetic atom of each other, so in this method the crystal would order only below about 10 K, if at all, unless other pairs of spins couple more strongly.", "The magnetic order is undecided, since the lowest states are too close to rank with confidence. One of them has a net moment of 3.0 μB per formula unit, and the values are for another. Spins are parallel out to 6.28 Å, and opposed in all of the Co–Co pairs at 6.75 Å and in all at 9.22 Å. The spins form alternating (001) layers, 5.7 Å apart. With its spins parallel, the net moment is 3.00 μB per formula unit, which counts the spin outside the spheres too.", "This is the lowest state found from five collinear starts. The list's distances and energies, per Co, are from rougher runs with fewer k-points, on the structure relaxed from parallel spins. With the full k-points, and relaxed only where that promised a gain, this state lies 0.4 meV per Co below parallel spins. Relaxing this order promised next to no gain, so its structure is the one to which the parallel start relaxed. In the rougher runs, an opposed order at −0.4 meV per Co has a gap in r²SCAN+U that is 0.05 eV narrower than parallel spins'. The list leaves out the state without moments, which lies at +2673.", "The electrons with a U may settle in several states, and this is the lowest that a search found in this cell."]}}